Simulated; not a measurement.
{"series": "A free film of monoclinic (P2₁/c) ZrO2 with (111) faces, 5 layers of cations thick, at its crystal's own lattice, with n × (O replaced by 2 F) on each face of the cell", "what_changes": "the number n", "about": "These values are gathered from the members' own records, and the series may have further members that aren't given here. A pair of members is compared in the methods that have both. The methods disagree on it if two put it in opposite orders, each by more than any stated margin, and it's otherwise too close to tell if one is within that margin. Signs are counted likewise. A percentage is null where the mean size is within the margin. Agreement between methods doesn't show that they're right.", "quantities": [{"quantity": "the mean surface energy of its two faces, against free HF and H2O at 0 K, in J/m²", "methods_and_checks": ["Single points, in VASP unless another code is named, on r²SCAN+rVV10 structures that the learned potential PET-MAD searched, at 0 K with static nuclei. One-shot HSE06 is HSE06's energy and levels on r²SCAN+rVV10's orbitals, without self-consistency. It hasn't been checked against measurements. A search with twice the effort, from another seed, found a lower form, by over 0.02 J/m², in 3 of 34 films with an ending or moved ions that keep their phase. The largest gain was 0.09 J/m², or 8% of their mean surface energy. The records give the forms so found, but a film with no such start may have missed as much."], "members": [{"member": "n = 1", "r²SCAN+rVV10": 0.776, "r²SCAN": 0.577, "PBEsol": 0.595, "LDA": 0.75, "one-shot HSE06": 0.541}, {"member": "n = 2", "r²SCAN+rVV10": 0.118, "r²SCAN": -0.057, "PBEsol": 0.019, "LDA": 0.083, "one-shot HSE06": -0.042}, {"member": "n = 4", "note": "It was cut through a plane of cations, which left at least one face grooved or stepped, with its outer plane only partly filled. Its layers here are equal groups of cations in order of their heights as cut, and one may span two planes. It lies on another cut of the crystal than the one that breaks the fewest bonds, on which it ended higher or left its phase. Like films may lie on either cut, and a difference between them can be mainly due to that. The bare film that its change counts from lies on another cut of the crystal, so that change includes rearranging the film from one cut to the other. Its cut leaves two unlike faces.", "r²SCAN+rVV10": -0.882, "r²SCAN": -1.056, "PBEsol": -0.835, "LDA": -0.888, "one-shot HSE06": -0.95}], "agreement": {"margin": 0.02, "all methods": {"on_each_member's_sign": {"agree": 2, "disagree": 1}, "on_each_pair's_order": {"agree": 3, "disagree": 0}}, "r²SCAN against r²SCAN+rVV10": {"on_each_member's_sign": {"agree": 2, "disagree": 1}, "on_each_pair's_order": {"agree": 3, "disagree": 0}, "mean_difference": -0.183, "mean_absolute_difference_as_percent_of_the_mean_size": 30.9, "mean_absolute_difference_in_changes_between_members_as_percent_of_their_mean_size": 1.5}, "PBEsol against r²SCAN+rVV10": {"on_each_member's_sign": {"agree": 2, "disagree": 0, "too_close_to_tell": 1}, "on_each_pair's_order": {"agree": 3, "disagree": 0}, "mean_difference": -0.0777, "mean_absolute_difference_as_percent_of_the_mean_size": 18.4, "mean_absolute_difference_in_changes_between_members_as_percent_of_their_mean_size": 13.8}, "LDA against r²SCAN+rVV10": {"on_each_member's_sign": {"agree": 3, "disagree": 0}, "on_each_pair's_order": {"agree": 3, "disagree": 0}, "mean_difference": -0.0223, "mean_absolute_difference_as_percent_of_the_mean_size": 3.8, "mean_absolute_difference_in_changes_between_members_as_percent_of_their_mean_size": 1.7}, "one-shot HSE06 against r²SCAN+rVV10": {"on_each_member's_sign": {"agree": 2, "disagree": 1}, "on_each_pair's_order": {"agree": 3, "disagree": 0}, "mean_difference": -0.154, "mean_absolute_difference_as_percent_of_the_mean_size": 26.1, "mean_absolute_difference_in_changes_between_members_as_percent_of_their_mean_size": 10.1}}}, {"quantity": "the film's energy over the compound's usual crystal, against free HF and H2O at 0 K, in meV per cation", "methods_and_checks": ["Single points, in VASP unless another code is named, on r²SCAN+rVV10 structures that the learned potential PET-MAD searched, at 0 K with static nuclei. One-shot HSE06 is HSE06's energy and levels on r²SCAN+rVV10's orbitals, without self-consistency. It hasn't been checked against measurements. A search with twice the effort, from another seed, found a lower form, by over 0.02 J/m², in 3 of 34 films with an ending or moved ions that keep their phase. The largest gain was 0.09 J/m², or 8% of their mean surface energy. The records give the forms so found, but a film with no such start may have missed as much."], "members": [{"member": "n = 1", "r²SCAN+rVV10": 239.5, "r²SCAN": 178.0, "PBEsol": 183.4, "LDA": 231.4, "one-shot HSE06": 166.7}, {"member": "n = 2", "r²SCAN+rVV10": 36.4, "r²SCAN": -17.7, "PBEsol": 5.9, "LDA": 25.5, "one-shot HSE06": -13.1}, {"member": "n = 4", "note": "It was cut through a plane of cations, which left at least one face grooved or stepped, with its outer plane only partly filled. Its layers here are equal groups of cations in order of their heights as cut, and one may span two planes. It lies on another cut of the crystal than the one that breaks the fewest bonds, on which it ended higher or left its phase. Like films may lie on either cut, and a difference between them can be mainly due to that. The bare film that its change counts from lies on another cut of the crystal, so that change includes rearranging the film from one cut to the other. Its cut leaves two unlike faces.", "r²SCAN+rVV10": -272.0, "r²SCAN": -325.6, "PBEsol": -257.5, "LDA": -273.8, "one-shot HSE06": -292.9}], "agreement": {"margin": 3.0, "all methods": {"on_each_member's_sign": {"agree": 2, "disagree": 1}, "on_each_pair's_order": {"agree": 3, "disagree": 0}}, "r²SCAN against r²SCAN+rVV10": {"on_each_member's_sign": {"agree": 2, "disagree": 1}, "on_each_pair's_order": {"agree": 3, "disagree": 0}, "mean_difference": -56.4, "mean_absolute_difference_as_percent_of_the_mean_size": 30.9, "mean_absolute_difference_in_changes_between_members_as_percent_of_their_mean_size": 1.5}, "PBEsol against r²SCAN+rVV10": {"on_each_member's_sign": {"agree": 3, "disagree": 0}, "on_each_pair's_order": {"agree": 3, "disagree": 0}, "mean_difference": -24.0, "mean_absolute_difference_as_percent_of_the_mean_size": 18.5, "mean_absolute_difference_in_changes_between_members_as_percent_of_their_mean_size": 13.8}, "LDA against r²SCAN+rVV10": {"on_each_member's_sign": {"agree": 3, "disagree": 0}, "on_each_pair's_order": {"agree": 3, "disagree": 0}, "mean_difference": -6.93, "mean_absolute_difference_as_percent_of_the_mean_size": 3.8, "mean_absolute_difference_in_changes_between_members_as_percent_of_their_mean_size": 1.8}, "one-shot HSE06 against r²SCAN+rVV10": {"on_each_member's_sign": {"agree": 2, "disagree": 1}, "on_each_pair's_order": {"agree": 3, "disagree": 0}, "mean_difference": -47.7, "mean_absolute_difference_as_percent_of_the_mean_size": 26.1, "mean_absolute_difference_in_changes_between_members_as_percent_of_their_mean_size": 10.1}}}, {"quantity": "the film's gap, in eV", "methods_and_checks": ["Single points, in VASP unless another code is named, on r²SCAN+rVV10 structures that the learned potential PET-MAD searched, at 0 K with static nuclei. One-shot HSE06 is HSE06's energy and levels on r²SCAN+rVV10's orbitals, without self-consistency. The crystals' ionisation energies in HSE06, one-shot or self-consistent, against 9 from photoemission on oxides and GaN: 7% off on average (our mark is 10%), and 3 are too large in size; the changes between them are 71% off (mark 50%), and 24 of 27 go the right way. This missed our marks. A search with twice the effort, from another seed, found a lower form, by over 0.02 J/m², in 3 of 34 films with an ending or moved ions that keep their phase. The largest gain was 0.09 J/m², or 8% of their mean surface energy. The records give the forms so found, but a film with no such start may have missed as much. One-shot gaps are wider than self-consistent ones by 10% in TiO2, 32% in CeO2, and within 5% of them in our other compounds that had both."], "members": [{"member": "n = 1", "r²SCAN+rVV10": 4.21, "one-shot HSE06": 5.39}, {"member": "n = 2", "r²SCAN+rVV10": 4.31, "one-shot HSE06": 5.49}, {"member": "n = 4", "note": "It was cut through a plane of cations, which left at least one face grooved or stepped, with its outer plane only partly filled. Its layers here are equal groups of cations in order of their heights as cut, and one may span two planes. It lies on another cut of the crystal than the one that breaks the fewest bonds, on which it ended higher or left its phase. Like films may lie on either cut, and a difference between them can be mainly due to that. The bare film that its change counts from lies on another cut of the crystal, so that change includes rearranging the film from one cut to the other. Its cut leaves two unlike faces.", "r²SCAN+rVV10": 4.23, "one-shot HSE06": 5.42}], "agreement": {"margin": 0.05, "one-shot HSE06 against r²SCAN+rVV10": {"on_each_member's_sign": {"agree": 3, "disagree": 0}, "on_each_pair's_order": {"agree": 2, "disagree": 0, "too_close_to_tell": 1}, "mean_difference": 1.18, "mean_absolute_difference_as_percent_of_the_mean_size": 27.8, "mean_absolute_difference_in_changes_between_members_as_percent_of_their_mean_size": 10.0}}}, {"quantity": "the crystal's ionisation energy through the film's faces, as their mean, in eV", "methods_and_checks": ["Single points, in VASP unless another code is named, on r²SCAN+rVV10 structures that the learned potential PET-MAD searched, at 0 K with static nuclei. One-shot HSE06 is HSE06's energy and levels on r²SCAN+rVV10's orbitals, without self-consistency. The crystals' ionisation energies in HSE06, one-shot or self-consistent, against 9 from photoemission on oxides and GaN: 7% off on average (our mark is 10%), and 3 are too large in size; the changes between them are 71% off (mark 50%), and 24 of 27 go the right way. This missed our marks. A search with twice the effort, from another seed, found a lower form, by over 0.02 J/m², in 3 of 34 films with an ending or moved ions that keep their phase. The largest gain was 0.09 J/m², or 8% of their mean surface energy. The records give the forms so found, but a film with no such start may have missed as much. One-shot gaps are wider than self-consistent ones by 10% in TiO2, 32% in CeO2, and within 5% of them in our other compounds that had both."], "members": [{"member": "n = 1", "r²SCAN+rVV10": 7.92, "one-shot HSE06": 8.65}, {"member": "n = 2", "r²SCAN+rVV10": 8.46, "one-shot HSE06": 9.19}, {"member": "n = 4", "note": "It was cut through a plane of cations, which left at least one face grooved or stepped, with its outer plane only partly filled. Its layers here are equal groups of cations in order of their heights as cut, and one may span two planes. It lies on another cut of the crystal than the one that breaks the fewest bonds, on which it ended higher or left its phase. Like films may lie on either cut, and a difference between them can be mainly due to that. The bare film that its change counts from lies on another cut of the crystal, so that change includes rearranging the film from one cut to the other. Its cut leaves two unlike faces.", "r²SCAN+rVV10": 9.05, "one-shot HSE06": 9.78}], "agreement": {"margin": 0.05, "one-shot HSE06 against r²SCAN+rVV10": {"on_each_member's_sign": {"agree": 3, "disagree": 0}, "on_each_pair's_order": {"agree": 3, "disagree": 0}, "mean_difference": 0.73, "mean_absolute_difference_as_percent_of_the_mean_size": 8.6, "mean_absolute_difference_in_changes_between_members_as_percent_of_their_mean_size": 0.0}}}, {"quantity": "the energy of the change from the bare film, against free HF and H2O at 0 K, in eV for each (O replaced by 2 F)", "methods_and_checks": ["Single points, in VASP unless another code is named, on r²SCAN+rVV10 structures that the learned potential PET-MAD searched, at 0 K with static nuclei. One-shot HSE06 is HSE06's energy and levels on r²SCAN+rVV10's orbitals, without self-consistency. It hasn't been checked against measurements. A search with twice the effort, from another seed, found a lower form, by over 0.02 J/m², in 3 of 34 films with an ending or moved ions that keep their phase. The largest gain was 0.09 J/m², or 8% of their mean surface energy. The records give the forms so found, but a film with no such start may have missed as much."], "members": [{"member": "n = 1", "r²SCAN+rVV10": -2.429, "r²SCAN": -2.354, "PBEsol": -2.122, "LDA": -2.371, "one-shot HSE06": -2.164}, {"member": "n = 2", "r²SCAN+rVV10": -2.23, "r²SCAN": -2.155, "PBEsol": -1.949, "LDA": -2.215, "one-shot HSE06": -1.981}, {"member": "n = 4", "note": "It was cut through a plane of cations, which left at least one face grooved or stepped, with its outer plane only partly filled. Its layers here are equal groups of cations in order of their heights as cut, and one may span two planes. It lies on another cut of the crystal than the one that breaks the fewest bonds, on which it ended higher or left its phase. Like films may lie on either cut, and a difference between them can be mainly due to that. The bare film that its change counts from lies on another cut of the crystal, so that change includes rearranging the film from one cut to the other. Its cut leaves two unlike faces.", "r²SCAN+rVV10": -1.886, "r²SCAN": -1.848, "PBEsol": -1.633, "LDA": -1.856, "one-shot HSE06": -1.69}], "agreement": {"margin": 0.03, "all methods": {"on_each_member's_sign": {"agree": 3, "disagree": 0}, "on_each_pair's_order": {"agree": 3, "disagree": 0}}, "r²SCAN against r²SCAN+rVV10": {"on_each_member's_sign": {"agree": 3, "disagree": 0}, "on_each_pair's_order": {"agree": 3, "disagree": 0}, "mean_difference": 0.0627, "mean_absolute_difference_as_percent_of_the_mean_size": 2.9, "mean_absolute_difference_in_changes_between_members_as_percent_of_their_mean_size": 6.8}, "PBEsol against r²SCAN+rVV10": {"on_each_member's_sign": {"agree": 3, "disagree": 0}, "on_each_pair's_order": {"agree": 3, "disagree": 0}, "mean_difference": 0.28, "mean_absolute_difference_as_percent_of_the_mean_size": 12.8, "mean_absolute_difference_in_changes_between_members_as_percent_of_their_mean_size": 9.9}, "LDA against r²SCAN+rVV10": {"on_each_member's_sign": {"agree": 3, "disagree": 0}, "on_each_pair's_order": {"agree": 3, "disagree": 0}, "mean_difference": 0.0343, "mean_absolute_difference_as_percent_of_the_mean_size": 1.6, "mean_absolute_difference_in_changes_between_members_as_percent_of_their_mean_size": 7.9}, "one-shot HSE06 against r²SCAN+rVV10": {"on_each_member's_sign": {"agree": 3, "disagree": 0}, "on_each_pair's_order": {"agree": 3, "disagree": 0}, "mean_difference": 0.237, "mean_absolute_difference_as_percent_of_the_mean_size": 10.8, "mean_absolute_difference_in_changes_between_members_as_percent_of_their_mean_size": 12.7}}}, {"quantity": "the mean surface stress, in N/m", "methods_and_checks": ["Single points, in VASP unless another code is named, on r²SCAN+rVV10 structures that the learned potential PET-MAD searched, at 0 K with static nuclei. One-shot HSE06 is HSE06's energy and levels on r²SCAN+rVV10's orbitals, without self-consistency. It hasn't been checked against measurements. A search with twice the effort, from another seed, found a lower form, by over 0.02 J/m², in 3 of 34 films with an ending or moved ions that keep their phase. The largest gain was 0.09 J/m², or 8% of their mean surface energy. The records give the forms so found, but a film with no such start may have missed as much."], "members": [{"member": "n = 1", "r²SCAN+rVV10": 3.09}, {"member": "n = 2", "r²SCAN+rVV10": 1.64}, {"member": "n = 4", "note": "It was cut through a plane of cations, which left at least one face grooved or stepped, with its outer plane only partly filled. Its layers here are equal groups of cations in order of their heights as cut, and one may span two planes. It lies on another cut of the crystal than the one that breaks the fewest bonds, on which it ended higher or left its phase. Like films may lie on either cut, and a difference between them can be mainly due to that. The bare film that its change counts from lies on another cut of the crystal, so that change includes rearranging the film from one cut to the other. Its cut leaves two unlike faces.", "r²SCAN+rVV10": 1.25}]}]}